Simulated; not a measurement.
{"formula": "SiO2", "space_group": "P4_32_12", "property": "electronic permittivity and Born charges", "method": {"name": "HSE06 perturbation theory, with the ions held, on the structure from r²SCAN", "program": "dft", "known_error": "In our tests of HSE06 on 19 crystals without moments, the electronic permittivity was typically 2% from the measured one, and at worst 35% too low."}, "notes": ["The indices and the reflectance, at normal incidence, hold well below the gap and above the vibrations, and the polarisability is by Clausius and Mossotti's relation. A single permittivity is a mean over directions, and the single index and the reflectance follow from the mean electronic permittivity. The principal indices are listed lowest first, and the birefringence is their spread.", "Tensors have x along a and y in the plane of a and b, and a Born tensor is that of the atom at its site's listed position, with a row for each direction of the field. An element's sites are numbered in the structure's order.", "The structure's stability wasn't tested in HSE06.", "The remaining notes are on the crystal's structure and ground state.", "A real form can lie above another if it is made at high pressure or temperature. DFT can also misrank two forms, as r²SCAN puts rutile above anatase, and hcp Co above bcc.", "The gap in r²SCAN is typically 20 to 30% too narrow, by our tests."], "caution": "The crystal's structure or ground state is in some doubt; see the notes after the results.", "values": {"electronic_permittivity": 2.23, "refractive_index": 1.49, "principal_refractive_indices": [1.489, 1.498, 1.498], "birefringence": 0.009, "reflectance_below_the_gap": 0.039, "electronic_polarisability_Å3_per_formula_unit": 2.84, "electronic_permittivity_tensor": [[2.24, 0, 0], [0, 2.24, 0], [0, 0, 2.22]], "born_charges_e": [{"site": "Si1", "mean": 3.38, "tensor": [[3.53, 0.07, -0.14], [0.07, 3.53, 0.14], [-0.28, 0.28, 3.08]]}, {"site": "Si2", "mean": 3.42, "tensor": [[3.29, -0.14, 0.06], [-0.14, 3.55, -0.16], [0.11, 0, 3.42]]}, {"site": "O1", "mean": -1.71, "tensor": [[-2.02, -0.18, 0.92], [-0.18, -1.11, 0.14], [0.89, 0.16, -1.98]]}, {"site": "O2", "mean": -1.7, "tensor": [[-2.9, 0.16, -0.01], [0.17, -1.1, 0], [-0.16, 0.01, -1.09]]}, {"site": "O3", "mean": -1.71, "tensor": [[-1.21, -0.32, -0.24], [-0.31, -2.03, -0.92], [-0.22, -0.85, -1.9]]}]}, "measured": ["Measured on SiO2 (phase not stated): electronic permittivity 2.3 (from n squared).", "Measured on SiO2 (α-quartz, P3121): electronic permittivity 2.4.", "Measured on SiO2 (amorphous): electronic permittivity 2.1.", "Measured on SiO2 (amorphous, fused quartz): refractive index 1.46 (visible).", "Measured on SiO2 (tridymite): refractive index 1.47 (at 589 nm).", "Measured on SiO2 (quartz, P3121): refractive index 1.544 (at 589 nm, birefringent).", "Measured on SiO2 (phase not stated): size of the birefringence 0.009.", "Measured on SiO2 (quartz, P3121): size of the birefringence 0.009 (amethyst quartz).", "Measured on SiO2 (quartz (amethyst), P3121): size of the birefringence 0.009 (single crystal)."], "structure": {"cell": {"a": 7.527, "c": 8.645}, "sites": [["Si", "4a", 0.085, 0.085, 0], ["Si", "8b", 0.1194, 0.6749, 0.999], ["O", "8b", 0.0576, 0.3753, 0.404], ["O", "8b", 0.1191, 0.8836, 0.4521], ["O", "8b", 0.1359, 0.2057, 0.1469]], "relaxed_in": "r²SCAN", "starting_structure": "a measured one from the Crystallography Open Database"}, "ground_state": {"method": "r²SCAN", "program": "dft", "energy_above_hull_meV_per_atom": 11, "magnetic_order": "none"}, "notes_on_the_results": {"notes": ["The remaining notes are on the crystal's structure and ground state.", "In a separate calculation of its elastic constants at 0 K, a strain lowered the structure's energy, so it came out mechanically unstable. These values are for it undistorted.", "The crystal lies 11 meV per atom above another structure of this formula, a measured one (COD 9005017) in space group P3_221."]}, "run_times": {"this_property": ["HSE06 single point (36 atoms, 8 k-points): 37 s on 16 vCPUs (AMD EPYC).", "HSE06 DFPT permittivity and Born charges with their ground state (36 atoms, 8 k-points): 4.2 min on 16 vCPUs (AMD EPYC).", "Together these used 77 vCPU-minutes."]}}